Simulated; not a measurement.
{"formula": "Ca3FeRhO6", "space_group": "R-3c", "property": "quasiparticle band gap", "method": {"name": "G₀W₀ from r²SCAN, without phonons or spin–orbit coupling, but for the values that name the coupling", "program": "VASP 6.6.1", "known_error": "In our tests on 16 magnetic insulators of 3d metals, G₀W₀ from r²SCAN missed the measured gap, mostly an optical one, by 0.35 eV on average and by 1.1 at worst, and was usually too narrow."}, "notes": ["The d orbitals of Fe are filled as in the ground state, but neither r²SCAN nor G₀W₀ has a U.", "Whether the gap is direct is judged in the zone of the magnetic cell, which is twice as large as the crystal's primitive cell and folds its bands.", "Excitations within a partly filled d shell can absorb light far below this gap.", "VASP gives the quasiparticle levels, in the ground state's magnetic order, and our own scripts extrapolate them in k-points and basis and interpolate them between k-points.", "The remaining notes are on the crystal's structure and ground state.", "r²SCAN+U can choose the wrong magnetic order, or give one to a crystal that really has none."], "caution": "Some of these results are doubtful; see the notes after them.", "structure": {"cell": {"a": 9.144, "c": 10.783}, "sites": [["Ca", "18e", 0.3691, 0, 0.25], ["Fe", "6a", 0, 0, 0.25], ["Rh", "6b", 0, 0, 0], ["O", "36f", 0.0204, 0.1785, 0.3792]], "relaxed_in": "r²SCAN+U (U = 2.5 eV on Fe)", "starting_structure": "a measured one from the Crystallography Open Database"}, "values": {"band_gap_eV": 2.7, "gap_type": "direct, or nearly so", "least_direct_gap_eV": 2.7, "numerical_error_eV": 0.17, "band_gap_with_spin_orbit_eV": 2.67, "band_gap_in_r²SCAN_eV": 1.35, "quasiparticle_weight_at_valence_top": 0.73, "quasiparticle_weight_at_conduction_bottom": 0.65}, "ground_state": {"method": "r²SCAN+U", "program": "our DFT code", "energy_above_hull_meV_per_atom": 10, "band_gap_eV": 1.68, "magnetic_order": "antiferromagnetic"}, "notes_on_the_results": {"notes": ["Other k-points, in another valley or along a flat band, lie so near an edge in energy that whether the gap is direct is too close to tell.", "By their charge within the atoms' spheres, the states at the top are 54% Rh d and 33% O p, and those at the bottom 73% Fe d. In these runs r²SCAN's own gap is 1.35 eV. The electrons' permittivity ε∞, in the RPA on r²SCAN's orbitals, is 4.8 on the finest mesh. The quasiparticles' weights Z are 0.73 at the top and 0.65 at the bottom.", "Convergence: meshes of 2 and 8 k-points, with the screening and the empty bands cut off at 100 eV, put the two edge states 2.79 eV apart. Extrapolating the mesh changes that by 0.00 eV, and extrapolating the basis by −0.09 eV. These steps are numerical, and only their sum is G₀W₀'s gap. The basis's effect was found on a coarse mesh, in the chemical cell with parallel spins, with cutoffs of up to 330 eV, and carried to these states by a fit on their orbitals. The gap's numerical error is about ±0.17 eV, mostly from the basis.", "With spin–orbit coupling and the spins along c, the gap is 2.67 eV. The shifts are those of like states in self-consistent r²SCAN+U, at the edges' k-points and others near them in energy. That run has a U of 4 eV, starts from the collinear filling of the d orbitals, and tries no other."]}, "run_times": {"this_property": ["VASP, G₀W₀@r²SCAN quasiparticle energies with ground states in r²SCAN+U and r²SCAN, 2 runs (100 eV screening cutoff, spin-polarised): 4.8 min (22 atoms, 1 k-point, 688 bands) and 34 min (44 atoms, 2 k-points, 1,376 bands) on 16 vCPUs (AMD EPYC).", "VASP, G₀W₀@r²SCAN quasiparticle energies with ground states in r²SCAN+U and r²SCAN, 3 runs (spin-polarised): from 16 min (22 atoms, 1 k-point, 2,592 bands, 260 eV screening cutoff) to 3.3 h (44 atoms, 2×2×2 k-mesh, 1,376 bands, 100 eV screening cutoff) on 32 vCPUs, summing to 4.6 h.", "VASP, r²SCAN+U band energies with and without spin–orbit coupling, including ground states in r²SCAN+U and r²SCAN (44 atoms, 1 k-point, spin-polarised): 89 min on 16 vCPUs (AMD EPYC).", "Together these used 180 vCPU-hours."]}}